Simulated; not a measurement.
{"formula": "Cs2Ba3Cu2Sb2S10", "space_group": "C2/m", "property": "phonon spectrum", "method": {"name": "harmonic phonons by finite displacements in r²SCAN+rVV10", "program": "The DFT code for the forces and phonopy 4.13 for the interpolation, with our own scripts for the force constants and sums", "known_error": "In our tests of r²SCAN on insulators without moments, the highest optical frequency at Γ, without any longitudinal shift, was typically 1.3% from the measured one (91 crystals) and the entropy at 298 K 1.2% (62), with nine in ten within about 6 and 4%, but one soft polar mode was 30% too low."}, "notes": ["The force constants are from frozen waves at 6 distinct wavevectors, on a superlattice that is at least 14 Å across.", "The LO–TO splitting is from Born charges and ε∞ found by perturbation theory with r²SCAN.", "The sums over the modes are given whether or not the crystal survives to each temperature, and leave out anharmonicity and thermal expansion.", "An instability between the calculated wavevectors could be missed, as could a weak one to a uniform strain.", "The Debye temperature is that of a Debye spectrum with the same mean frequency, and can lie far from the usual one, which rests on the sound waves.", "The dispersion's lines are in the reciprocal axes of the conventional cell, and run from Γ up to the wave that doubles the primitive cell. A point with * is interpolated, which is least sure for the lowest branches, and can make a real mode imaginary. At ζ = 0 the longitudinal modes have their shift for that direction.", "Wavevectors q are in the reciprocal axes of the conventional cell.", "The values leave out spin–orbit coupling.", "The remaining notes are on the crystal's structure and ground state.", "r²SCAN+rVV10 puts Cu's and Ag's filled d levels too high, so such a compound's gap is typically 0.6 to 1.1 eV too narrow, and can close."], "structure": {"cell": {"a": 16.109, "b": 7.41, "c": 9.362, "beta": 116.67}, "sites": [["Cs", "4i", 0.2888, 0, 0.0665], ["Ba", "2a", 0, 0, 0], ["Ba", "4i", 0.1655, 0, 0.5117], ["Cu", "4h", 0, 0.2923, 0.5], ["Sb", "4i", 0.4336, 0, 0.7772], ["S", "4i", 0.3844, 0, 0.4906], ["S", "8j", 0.063, 0.1448, 0.7359], ["S", "8j", 0.1677, 0.2554, 0.2267]], "relaxed_in": "r²SCAN+rVV10", "starting_structure": "a calculated one from the Open Quantum Materials Database"}, "values": {"has_imaginary_modes": false, "highest_frequency_cm-1": 426, "optical_frequencies_at_gamma_cm-1": [44, 49, 56, 59, 60, 61, 62, 64, 66, 70, 71, 73, 75, 76, 80, 81, 82, 86, 89, 90, 98, 99, 101, 102, 107, 113, 130, 136, 141, 145, 150, 153, 157, 164, 170, 173, 196, 207, 212, 218, 223, 244, 252, 259, 271, 292, 314, 316, 325, 329, 349, 358, 420, 426], "frequencies_at_zone_boundary_cm-1": {"q = (1, 0, 1/2)": [26, 40, 41, 45, 51, 52, 54, 56, 62, 63, 66, 66, 69, 69, 71, 72, 76, 78, 79, 81, 84, 88, 91, 92, 93, 96, 103, 106, 119, 136, 144, 147, 148, 149, 156, 156, 165, 170, 172, 202, 202, 215, 221, 229, 248, 249, 254, 270, 294, 314, 316, 322, 340, 355, 359, 420, 426], "q = (1, 0, 0)": [28, 36, 43, 44, 50, 50, 53, 58, 60, 61, 63, 66, 70, 70, 72, 72, 73, 76, 76, 82, 89, 91, 92, 94, 97, 97, 100, 107, 117, 136, 138, 143, 146, 149, 156, 157, 168, 170, 172, 200, 201, 215, 227, 231, 244, 252, 258, 271, 292, 314, 316, 320, 336, 355, 358, 420, 426], "q = (0, 0, 1/2)": [35, 35, 35, 39, 48, 56, 58, 58, 60, 61, 63, 65, 66, 73, 76, 76, 76, 78, 82, 84, 84, 91, 93, 94, 96, 98, 100, 106, 108, 134, 140, 143, 146, 147, 154, 164, 166, 169, 178, 197, 207, 212, 216, 228, 250, 252, 259, 269, 294, 314, 315, 328, 336, 353, 356, 422, 426], "q = (1/2, 1/2, 0)": [35, 43, 45, 46, 50, 50, 53, 58, 60, 62, 67, 69, 69, 71, 72, 73, 78, 79, 82, 85, 86, 86, 93, 94, 100, 101, 106, 109, 113, 125, 132, 145, 148, 151, 153, 160, 167, 174, 186, 197, 206, 208, 216, 224, 245, 255, 257, 271, 292, 321, 322, 333, 337, 348, 355, 418, 426], "q = (1/2, 1/2, 1/2)": [37, 42, 46, 48, 52, 55, 56, 60, 62, 64, 64, 67, 67, 68, 75, 75, 78, 80, 80, 82, 85, 88, 92, 96, 96, 98, 105, 111, 111, 126, 132, 145, 148, 151, 154, 158, 166, 173, 186, 197, 207, 208, 217, 223, 247, 254, 255, 269, 293, 320, 323, 332, 337, 348, 356, 419, 426]}, "dispersion_cm-1": {"(ζ, 0, 0)": {"ζ = 0": [0, 0, 0, 44, 49, 56, 59, 60, 61, 62, 64, 66, 70, 71, 73, 75, 77, 80, 81, 82, 86, 89, 95, 98, 101, 102, 107, 108, 119, 130, 141, 142, 145, 150, 153, 160, 165, 170, 173, 198, 207, 212, 218, 237, 245, 252, 259, 271, 292, 314, 316, 325, 330, 355, 358, 420, 426], "ζ = 1/2*": [19, 22, 37, 42, 51, 53, 56, 56, 60, 62, 62, 64, 71, 72, 72, 73, 75, 77, 78, 86, 88, 89, 92, 96, 99, 100, 102, 108, 118, 133, 140, 142, 145, 149, 155, 158, 166, 170, 173, 199, 204, 214, 221, 235, 245, 252, 258, 271, 292, 314, 316, 322, 333, 355, 358, 420, 426], "ζ = 1": [28, 36, 43, 44, 50, 50, 53, 58, 60, 61, 63, 66, 70, 70, 72, 72, 73, 76, 76, 82, 89, 91, 92, 94, 97, 97, 100, 107, 117, 136, 138, 143, 146, 149, 156, 157, 168, 170, 172, 200, 201, 215, 227, 231, 244, 252, 258, 271, 292, 314, 316, 320, 336, 355, 358, 420, 426]}, "(0, ζ, 0)": {"ζ = 0": [0, 0, 0, 44, 52, 56, 59, 60, 61, 62, 64, 66, 70, 73, 75, 76, 80, 80, 82, 82, 86, 89, 90, 98, 99, 101, 102, 107, 113, 130, 136, 141, 145, 150, 157, 161, 170, 173, 180, 196, 207, 215, 218, 223, 244, 252, 259, 271, 292, 314, 325, 329, 335, 349, 358, 420, 426], "ζ = 1/2*": [35, 42, 45, 47, 49, 53, 53, 57, 61, 62, 64, 68, 70, 72, 74, 75, 76, 78, 80, 85, 87, 88, 89, 97, 100, 102, 105, 109, 111, 126, 132, 145, 148, 152, 152, 160, 167, 174, 186, 197, 206, 207, 217, 225, 245, 253, 258, 271, 292, 321, 322, 331, 339, 348, 355, 418, 426], "ζ = 1": [28, 36, 43, 44, 50, 50, 53, 58, 60, 61, 63, 66, 70, 70, 72, 72, 73, 76, 76, 82, 89, 91, 92, 94, 97, 97, 100, 107, 117, 136, 138, 143, 146, 149, 156, 157, 168, 170, 172, 200, 201, 215, 227, 231, 244, 252, 258, 271, 292, 314, 316, 320, 336, 355, 358, 420, 426]}, "(0, 0, ζ)": {"ζ = 0": [0, 0, 0, 44, 49, 56, 59, 60, 61, 62, 64, 67, 70, 71, 73, 75, 80, 80, 81, 82, 86, 90, 91, 98, 100, 101, 102, 107, 115, 130, 141, 143, 145, 150, 153, 165, 168, 170, 173, 198, 207, 212, 218, 225, 250, 252, 259, 271, 292, 314, 316, 325, 339, 350, 358, 421, 426], "ζ = 1/4*": [19, 21, 36, 43, 48, 49, 58, 59, 62, 62, 63, 66, 67, 72, 75, 75, 78, 78, 81, 83, 88, 90, 92, 96, 98, 100, 102, 107, 109, 132, 142, 142, 144, 149, 154, 164, 167, 170, 176, 198, 207, 212, 217, 227, 250, 252, 259, 270, 293, 314, 316, 326, 338, 351, 358, 422, 426], "ζ = 1/2": [35, 35, 35, 39, 48, 56, 58, 58, 60, 61, 63, 65, 66, 73, 76, 76, 76, 78, 82, 84, 84, 91, 93, 94, 96, 98, 100, 106, 108, 134, 140, 143, 146, 147, 154, 164, 166, 169, 178, 197, 207, 212, 216, 228, 250, 252, 259, 269, 294, 314, 315, 328, 336, 353, 356, 422, 426]}}, "density_of_states": {"bin_width_cm-1": 25, "percent_of_modes": [1, 7, 20, 17, 6, 8, 8, 3, 6, 3, 5, 2, 4, 4, 3, 0, 2, 2]}, "mean_frequency_cm-1": 156, "mean_frequency_by_element_cm-1": {"Cs": 65, "Ba": 78, "Cu": 116, "Sb": 127, "S": 211}, "debye_temperature_of_the_mean_frequency_K": 299, "widest_gap_cm-1": 59, "branch_groups": [{"branches": 29, "range_cm-1": [0, 119], "kinetic_energy_percent": {"Ba": 29, "Cs": 20, "S": 20, "Sb": 16, "Cu": 15}}, {"branches": 10, "range_cm-1": [125, 186], "kinetic_energy_percent": {"S": 84}}, {"branches": 5, "range_cm-1": [196, 237], "kinetic_energy_percent": {"S": 90}}, {"branches": 3, "range_cm-1": [244, 259], "kinetic_energy_percent": {"S": 84, "Cu": 15}}, {"branches": 1, "range_cm-1": [269, 271], "kinetic_energy_percent": {"S": 68, "Cu": 32}}, {"branches": 1, "range_cm-1": [292, 294], "kinetic_energy_percent": {"S": 99}}, {"branches": 6, "range_cm-1": [314, 359], "kinetic_energy_percent": {"S": 84, "Sb": 16}}, {"branches": 2, "range_cm-1": [418, 426], "kinetic_energy_percent": {"S": 100}}], "zero_point_energy_meV_per_atom": 29.0, "vibrational_free_energy_meV_per_atom": {"50 K": 28, "100 K": 22, "200 K": -2, "298 K": -37, "600 K": -187, "1000 K": -445}, "vibrational_entropy_J_per_K_mol_atoms": {"50 K": 6.5, "100 K": 15.9, "200 K": 29.5, "298 K": 38.5, "600 K": 55.4, "1000 K": 68.0}, "isochoric_heat_capacity_J_per_K_mol_atoms": {"50 K": 10.2, "100 K": 16.9, "200 K": 21.9, "298 K": 23.4, "600 K": 24.5, "1000 K": 24.8}, "isochoric_specific_heat_at_298_K_J_per_g_K": 0.325, "mean_on_site_force_constant_N_per_m": {"Cs": 36, "Ba": 58, "Cu": 67, "Sb": 185, "S": 104}, "rms_displacement_along_one_axis_at_298_K_Å": {"Cs": 0.131, "Ba": 0.126, "Cu": 0.14, "Sb": 0.109, "S": 0.128}, "rms_displacement_along_one_axis_at_0_K_Å": {"Cs": 0.046, "Ba": 0.044, "Cu": 0.055, "Sb": 0.041, "S": 0.059}, "rms_displacement_by_axis_at_298_K_Å": {"Cs": {"a": 0.13, "b": 0.123, "c": 0.131}, "Ba": {"a": 0.118, "b": 0.148, "c": 0.11}, "Cu": {"a": 0.158, "b": 0.125, "c": 0.134}, "Sb": {"a": 0.109, "b": 0.109, "c": 0.116}, "S": {"a": 0.148, "b": 0.113, "c": 0.12}}}, "ground_state": {"method": "r²SCAN+rVV10", "program": "dft", "energy_above_hull_meV_per_atom": 0, "magnetic_order": "none"}, "notes_on_the_results": {"notes": ["The optical frequencies at Γ are without the shift of the longitudinal modes, which takes none above the highest.", "The zone's boundary is listed only where a wave doubles the cell. The softest mode there has 76% of its kinetic energy on Ba and 14% on S, and moves the atoms mostly along b. Ba moves furthest."]}, "run_times": {"this_property": ["r²SCAN+rVV10 single point, 151 runs: from 14 s (19 atoms, 64 k-points) to 54 s (38 atoms, 32 k-points) on 16 vCPUs, summing to 84 min.", "r²SCAN DFPT permittivity and Born charges with their ground state (19 atoms, 36 k-points, further k-points of its own for the field's response): 53 s on 16 vCPUs (AMD EPYC).", "phonopy, phonon spectrum and thermal properties from given force constants (19 atoms): 5 s on 4 vCPUs (AMD EPYC).", "phonopy, phonon density of states from given force constants (19 atoms): 3 s on 4 vCPUs (AMD EPYC).", "phonopy, phonon dispersion from given force constants (19 atoms): 2 s on 4 vCPUs (AMD EPYC).", "Together these used 23 vCPU-hours."]}}